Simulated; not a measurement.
{"formula": "Mo2FeB2", "space_group": "P4/mbm", "property": "surface energy and work function", "of": {"face": "(1 1 0)", "terminations": ["Mo, with 2 Fe at 0.59 Å beneath it as cut", "B, with Mo2B2 at 0.91 Å beneath it as cut"]}, "method": {"name": "r²SCAN on a slab", "program": "dft", "known_error": "In our r²SCAN tests on four faces of Fe and Ni, work functions were 0.25 to 1.0 eV too low, and Fe's mean surface energy matched measurement; other magnets' are untested."}, "notes": ["The slab was started in the crystal's magnetic order, and no other was tried at the face.", "The surface stress is rough: in our test on one face of a metal, it went from 0.8 to 1.9 N/m with the mesh and the thickness.", "The moments are sizes, for each element's outermost atoms, however deep those lie. Each is within a sphere whose radius is about 0.4 of its atom's shortest bond, so a change in that bond at the face changes the value by that alone.", "The cut breaks 23.4 Mo–B (2.32 to 2.34 Å), 19.5 Mo–Mo (2.91 to 3.02 Å), 15.6 Fe–B (2.34 Å) and 15.6 Mo–Fe (2.65 Å) bonds per nm², for the two new faces together.", "The slab's two sides differ, so its energy and stress are their means, and any pair of numbers is in the order of the terminations.", "The slab is bare and stoichiometric. A learned potential (PET-OMat) chose its cut and starting positions, from which r²SCAN relaxed it, with its middle held. A reconstruction may have been missed, and no other thickness was tried.", "The remaining notes are on the crystal's structure and ground state.", "r²SCAN can give a metal moments that are too large, or that the real one lacks, and can choose the wrong order."], "caution": "The crystal's structure or ground state is in some doubt; see the notes after the results.", "values": {"mean_surface_energy_J_per_m2": 3.44, "work_function_eV": [4.52, 4.95], "mean_tensile_surface_stress_averaged_over_directions_N_per_m": 3.1, "outer_atoms_move_out_from_slab_middle_A": [{"Mo": -0.2}, {"B": -0.19}], "moment_within_spheres_of_topmost_atoms_μB": [{"Fe": 2.91}, {"Fe": 2.44}], "their_moment_within_spheres_in_the_crystal_μB": [{"Fe": 2.55}, {"Fe": 2.55}]}, "structure": {"cell": {"a": 5.797, "c": 3.13}, "sites": [["Mo", "4g", 0.1775, 0.6775, 0], ["Fe", "2b", 0, 0, 0.5], ["B", "4h", 0.3889, 0.8889, 0.5]], "relaxed_in": "r²SCAN", "starting_structure": "a calculated one from the Materials Project", "slab": {"atoms": 60, "thickness_A": 12.3, "surface_cell": {"a": 6.26, "b": 8.2, "gamma": 90.0}}}, "ground_state": {"method": "r²SCAN", "program": "dft", "energy_above_hull_meV_per_atom": 0, "magnetic_order": "antiferromagnetic"}, "notes_on_the_results": {"notes": ["Another cut of this face gives 3.45 J/m², as the mean of its two sides.", "The remaining notes are on the crystal's structure and ground state.", "Learned potentials relaxed some other structures of this formula and put them higher, and DFT didn't calculate them, so one may still be lower."]}, "run_times": {"this_property": ["The learned potential PET-OMat, first guess at the structure, which DFT may not use (20 atoms): 10 s on 4 vCPUs (Intel Xeon).", "The learned potential PET-OMat, screening and relaxations of candidate slabs, 4 runs: from 34 s (at most 96 atoms, 1 face) to 2.1 min (at most 140 atoms, 5 faces) on 16 vCPUs, summing to 5.9 min.", "r²SCAN relaxation in a fixed cell, 5 runs (spin-polarised, cell with vacuum): from 2.2 min (60 atoms, 30 k-points, 5 steps) to 5.2 min (80 atoms, 24 k-points, 6 steps) on 16 vCPUs (AMD EPYC), summing to 17 min.", "r²SCAN single point, 9 runs (spin-polarised): from 51 s (20 atoms, 1,008 k-points) to 4.2 min (60 atoms, 70 k-points, cell with vacuum) on 16 vCPUs (AMD EPYC), summing to 19 min.", "Together these used 11 vCPU-hours.", "These runs were for 5 cuts of its faces together."]}}